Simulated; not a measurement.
{"material": "amorphous Si₅₆H₄₄ at 1.968 g/cm³", "family": "covalent amorphous films", "design": {"base": "Si", "second": "H", "second_percent": 44, "third": null, "third_percent": 0, "fourth": null, "fourth_percent": 0, "packing": 95}, "nominal_atomic_percent": {"H": 44.0, "Si": 56.0}, "method": "Learned potentials (NEPs) cooled 6 melts of about 146 atoms (starting temperature 1900 to 2100 K) at 4.1 to 280 K/ps, at the design's density. Of several coolings of each, the amorphous one of lowest energy was annealed by the learned potential PET-MAD. The amorphous ones were 6 from NEP89. r²SCAN+rVV10 then relaxed each glass's atoms at 0 K. Springs hindered gas molecules from forming while it was hot, and where there is Si they also hinder any O from bonding to C or H. The density is an input. So fast a quench leaves far more dangling bonds than a real film has, and the composition may really crystallise or unmix. VASP then calculated the cells in r²SCAN+rVV10 at one k-point, without spin. A cell counts as relaxed if no force is over 0.15 eV/Å. A learned potential proposes how the ions follow a strain or a field, and directions in which it slides are pinned. That can leave one cell's modulus a fifth too high. The moduli are Voigt's averages, an upper bound. Neighbours are counted within 0.4 Å of the sum of their covalent radii but not across four-membered rings, and their means are over the atoms other than hydrogen. The mean bond length averages each kind of bond's median, and leaves out bonds to hydrogen. The formation energy is from the elements' crystals and molecules, whose runs had their own cutoff and k-meshes, with no correction. The electrons' responses are plain r²SCAN's. The spectrum is of independent electrons on a finer mesh, with the empty bands raised by HSE06's shift. The index is at 633 nm, from ε∞ in a finite field, with that spectrum's dispersion. A defect's absorption can pull a cell's index below √ε∞.", "check_against_measurements": {"summary": "Against measurements on deposited films, at their measured densities, this method's mean error, and its root-mean-square error in a change, were: Young's modulus 15% high and 31% (9 cases, and 4 with no value); index 31% high and 76% (10 cases, and 7 with no value); dielectric constant κ 4% low and 23% (13 cases, and 1 with no value). Over amorphous materials of all sorts, they were 1% high and 2% for 50 bond lengths, and 1% high and 13% for 53 coordination numbers. The index did no better than predicting no change. No formation energy or thermal conductivity was compared.", "properties": {"Young's modulus": {"bar": "missed, with an error in a change of 31%, against a bar of 22% and 143% for predicting no change", "least_change_taken_as_resolved": "37%"}, "dielectric constant κ": {"bar": "missed, with an error in a change of 23%, against a bar of 15% and 40% for predicting no change", "least_change_taken_as_resolved": "27%"}, "mean bond length": {"bar": "missed, with an error in a change of 2.7% among films, against a bar of 2% and 22% for predicting no change", "least_change_taken_as_resolved": "4%"}, "mean coordination number": {"bar": "missed, with an error in a change of 13% (15% among films), against a bar of 10% and 69% for predicting no change", "least_change_taken_as_resolved": "17%"}}, "failed": {"refractive index": "an error in a change of 76%, against a bar of 3.5% and 18% for predicting no change"}}, "density_g_per_cm3": {"mean": 1.968, "standard_error": 0.0, "cells": 6}, "youngs_modulus_gpa": {"mean": 65.313, "standard_error": 1.207, "cells": 6}, "refractive_index": {"mean": 3.221, "standard_error": 0.036, "cells": 3}, "static_dielectric_constant": {"mean": 9.968, "standard_error": 0.264, "cells": 3}, "mean_coordination": {"mean": 3.992, "standard_error": 0.009, "cells": 6}, "mean_bond_length_angstrom": {"mean": 2.326, "standard_error": 0.001, "cells": 6}, "formation_energy_ev_per_atom": {"mean": 0.185, "standard_error": 0.003, "cells": 6}, "pressure_gpa": {"mean": 3.776, "standard_error": 0.112, "cells": 6}, "reuss_lower_bound_on_youngs_modulus_gpa": 61.753, "neighbours": {"H": {"Si": {"number": 1.021, "median_distance_angstrom": 1.488}}, "Si": {"H": {"number": 0.802, "median_distance_angstrom": 1.488}, "Si": {"number": 3.19, "median_distance_angstrom": 2.326}}}, "notes_on_the_results": {"remarks": ["Cell 1 gave no response to a field. Its gap in r²SCAN is under 0.25 eV, which is too narrow for a finite field.", "HSE06's highest filled and lowest empty levels at Γ, which may be a defect's, lie 0.50, 1.07, 1.30, 1.59 eV apart in the cells. It puts the six levels on each side of the gap 0.44 eV further apart, on average, than r²SCAN does.", "The cells' own indices are 3.282, 3.227, 3.154.", "These cells' mean spectrum absorbs at the index's wavelength (α is about 30,000 cm⁻¹), so that figure is the real part."]}, "run_times": ["melt and quenches on learned NEPs in LAMMPS, and an anneal on PET-MAD-S 1.6, 6 runs (145 to 146 atoms): 6,399 to 7,099 s each on 4 vCPUs (AMD EPYC).", "r²SCAN+rVV10 relaxation in VASP, 6 runs (145 to 146 atoms): 216 to 1,319 s each on 16 vCPUs (AMD EPYC, Intel Xeon).", "r²SCAN response to a field in VASP, with no result: 45 s on 16 vCPUs (AMD EPYC).", "r²SCAN+rVV10 elastic constants in VASP, 6 runs (145 to 146 atoms): 608 to 1,052 s each on 16 vCPUs (AMD EPYC, Intel Xeon).", "HSE06 levels in VASP, 4 runs (145 to 146 atoms): 64 to 109 s each on 16 vCPUs (AMD EPYC).", "r²SCAN optical spectrum in VASP, 4 runs (145 to 146 atoms): 224 to 513 s each on 16 vCPUs (AMD EPYC, Intel Xeon).", "r²SCAN response to a field in VASP, 3 runs (145 to 146 atoms): 485 to 2,335 s each on 16 vCPUs (AMD EPYC).", "r²SCAN+rVV10 force constants in VASP, 3 runs (145 to 146 atoms): 471 to 716 s each on 16 vCPUs (AMD EPYC, Intel Xeon)."]}